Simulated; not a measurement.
{"formula": "Tl2SnS3", "space_group": "P-1", "property": "Bader charges", "method": {"name": "r²SCAN+rVV10, with Bader's analysis of the density", "program": "our DFT code", "known_error": "In our tests on over 100 crystals, our DFT code's and VASP's mean charges of an element differed by 0.01 e in the median, and by about 0.3 e at most, in perchlorates, where our DFT code's match a calculation with all the electrons."}, "notes": ["A Bader charge is not an oxidation state: in a salt it's usually smaller, and in an alloy it also counts how the atoms share the space.", "Our own script averages the atoms' charges, and gives any maximum of the density on a bond between two like atoms of a non-metal or metalloid to those atoms.", "The values leave out spin–orbit coupling.", "The remaining notes are on the crystal's structure and ground state.", "The gap in r²SCAN+rVV10 is typically 20 to 30% too narrow, by our tests.", "With spin–orbit coupling a gap in r²SCAN+rVV10 is usually too narrow, so it needn't be nearer the real one than the gap without."], "caution": "The crystal's structure or ground state is in some doubt; see the notes after the results.", "structure": {"cell": {"a": 6.786, "b": 7.139, "c": 8.304, "alpha": 90.95, "beta": 71.98, "gamma": 65.09}, "sites": [["Tl", "2i", 0.1076, 0.0422, 0.1856], ["Tl", "2i", 0.2545, 0.302, 0.6215], ["Sn", "2i", 0.4263, 0.4431, 0.1975], ["S", "2i", 0.218, 0.5549, -0.0068], ["S", "2i", 0.2393, 0.715, 0.4361], ["S", "2i", 0.4979, 0.0991, 0.2427]], "relaxed_in": "r²SCAN+rVV10", "starting_structure": "a guess, made by putting other elements into another crystal's structure, and relaxing or resizing it with learned potentials"}, "values": {"mean_charges_e": {"Tl": 0.63, "Sn": 1.55, "S": -0.94}, "mean_basin_volumes_Å3": {"Tl": 30.9, "Sn": 17.7, "S": 30.5}}, "ground_state": {"method": "r²SCAN+rVV10", "program": "our DFT code", "energy_above_hull_meV_per_atom": 45, "magnetic_order": "none"}, "notes_on_the_results": {"notes": ["The remaining notes are on the crystal's structure and ground state.", "The crystal lies 45 meV per atom above another structure of this formula, one from our own calculations in space group Pnma.", "Another structure of this formula, a measured one (COD 1540278) in space group C2/m, lies 27 meV per atom below the crystal."]}, "run_times": {"this_property": ["Our DFT code, r²SCAN+rVV10 single point with Bader charges (12 atoms, 120 k-points): 20 s on 16 vCPUs (Intel Xeon)."]}}